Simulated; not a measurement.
{"formula": "Cu2MoO4", "space_group": "Fd-3m", "property": "band gap", "method": {"name": "HSE06, without phonons or spin–orbit coupling, but for the values that name the coupling", "program": "dft", "known_error": "In our tests on nine compounds of Cu with an early transition metal, HSE06 was usually too wide, by 0.3 eV on average, and in two such oxides of Ag it was within 0.25."}, "notes": ["The remaining notes are on the crystal's structure and ground state.", "r²SCAN binds monovalent Cu in oxides too weakly against divalent Cu and the metal, by about 0.1 eV for each Cu atom in our test against measurement. So it makes Cu₂O unstable against CuO and Cu, though the real one is stable."], "values": {"band_gap_eV": 1.99, "gap_type": "direct", "valence_top_at": "Γ", "conduction_bottom_at": "Γ", "least_direct_gap_eV": 1.99, "band_gap_with_spin_orbit_eV": 1.96}, "structure": {"origin_choice": 2, "cell": {"a": 8.577}, "sites": [["Cu", "16c", 0, 0, 0], ["Mo", "8b", 0.375, 0.375, 0.375], ["O", "32e", 0.2531, 0.2531, 0.2531]], "relaxed_in": "r²SCAN", "starting_structure": "a calculated one from the Open Quantum Materials Database"}, "ground_state": {"method": "r²SCAN", "program": "dft", "energy_above_hull_meV_per_atom": 104, "band_gap_eV": 1.03, "magnetic_order": "none"}, "notes_on_the_results": {"notes": ["The gap with spin–orbit coupling is HSE06's, less the 0.03 eV that the coupling takes from the gap in r²SCAN on this structure."]}, "run_times": {"this_property": ["HSE06 single point with band energies (14 atoms, 5×5×5 k-mesh, bands at 4 k-points): 33 s on 16 vCPUs (Intel Xeon).", "r²SCAN+SOC single point with band energies (14 atoms, 4×4×4 k-mesh, with a search for the band edges over many further k-points): 6 s on 16 vCPUs (AMD EPYC).", "Together these used 10 vCPU-minutes.", "Of these, the runs added for a study of the band edges with spin–orbit coupling (methods run: r²SCAN+SOC) used 96 vCPU-seconds.", "A calculation may also rest on runs that weren't added for it."]}}